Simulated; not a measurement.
{"material": "amorphous Al₀.₈Y₀.₂O₁.₂₉N₀.₁₄ on 4H-SiC", "family": "amorphous insulators on GaN and silicon carbide", "design": {"channel": "4H-SiC", "host": "Al", "guest": "Y", "share": 0.2, "nitrogen": 0.1}, "what": "one periodic stack of amorphous Al₀.₈Y₀.₂O₁.₂₉N₀.₁₄ and 4H-SiC(0001), with two interfaces", "formula": "Al36Y9C120H24N7O69Si120", "method": "Quenched from the melt with the learned potential PET-MAD, and partly relaxed in r²SCAN with the channel's inner planes held. The barriers use this stack's line-up, HSE06 edges for the channel, and dielectric-dependent PBE0 edges for the vibrating glass. The channel is two mirrored halves, whose backs are capped with hydrogen and face each other across a gap.", "check_against_measurements": {"summary": "Barriers for holes were compared with 18 photoemission values from three groups, mostly of simple oxides on GaN. A change of insulator within one group's values was 0.63 eV off, against 1.03 eV for predicting no change, but among the metal oxides alone it was hardly better than predicting no change. Barriers for electrons failed the same check (1.6 eV off, no better than no change), and oxynitrides, the interface's own dipole and the other properties are unchecked.", "properties": {"barrier for holes": {"bar": "missed, with an error in a change of 0.63 eV, where 0.5 was allowed and predicting no change gives 1.03", "least_change_taken_as_resolved": "0.65 eV"}}, "failed": {"barrier for electrons": "an error in a change of 1.63 eV, against a bar of 0.50 and 1.60 for predicting no change"}}, "known_limit": "Against 12 measured cases on GaN and SiC, ten of this method's conduction edges were within about 0.8 eV, as often high as low. MgO's was about 3 eV too low, and that of an oxide of Al and Ti 1.5 eV too high. So a change in the barrier for electrons between insulators was no better than predicting none.", "caveats": ["By our own rule, a cell is partly crystallised if its cations' strongest Bragg peak is over half a perfect crystal's. Glassy ones have 0.15 to 0.4 of it, and some lie between.", "The hybrid's gaps of these glasses can miss those of real films by about 2 eV either way. Silica's is 9.9 eV against a measured 8.9 (Afanas'ev and Stesmans, 2000), and MgO's barriers on GaN are 2.3 eV for holes and 0.1 for electrons, against a measured 1.2 and 2.8 (Supardan and colleagues, 2019)."], "against_photoemission": "This very pair wasn't compared. In the check's Al₂O₃ on 4H-SiC, the insulator's conduction edge over the channel's valence edge is 0.82 eV below one group's measured value, and the barrier for holes is 0.71 eV above one group's measured value. Nitrogen moves the valence edge, and this design may miss by another amount.", "quench_ps": 13.8, "partly_crystallised": false, "strongest_bragg_peak_of_the_cations": 0.179, "barriers_ev": {"electrons": 1.292, "holes": 1.665}, "r2scan_gap_at_one_k_point_ev": 2.705, "largest_force_left_ev_angstrom": 0.11, "structure_from_learned_potential": {"lattice_angstrom": [[9.228, 5.328, 0.0], [-9.228, 5.328, 0.0], [0.0, 0.0, 45.214]], "sites_fractional": [["Si", 0.9944, 0.4991, 0.6053], ["Si", 0.1662, 0.8328, 0.6061], ["Si", 0.0011, 0.9995, 0.6079], ["Si", 0.1668, 0.3323, 0.6057], ["Si", 0.3259, 0.6605, 0.6068], ["Si", 0.336, 0.171, 0.6071], ["Si", 0.5008, 0.5022, 0.6057], ["Si", 0.6643, 0.8274, 0.6067], ["Si", 0.501, 0.0011, 0.6047], ["Si", 0.6651, 0.332, 0.6055], ["Si", 0.8334, 0.6646, 0.6041], ["Si", 0.8273, 0.1635, 0.6083], ["C", 0.1632, 0.665, 0.5922], ["C", 0.333, 0.0019, 0.5925], ["C", 0.1665, 0.1654, 0.593], ["C", 0.3325, 0.4989, 0.592], ["C", 0.4969, 0.8297, 0.5933], ["C", 0.5, 0.3347, 0.5924], ["C", 0.6665, 0.665, 0.5914], ["C", 0.8327, 0.9987, 0.5942], ["C", 0.6667, 0.1672, 0.5916], ["C", 0.8301, 0.4973, 0.5911], ["C", 0.9997, 0.8339, 0.5925], ["C", 0.9976, 0.3311, 0.5937], ["Si", 0.1662, 0.6665, 0.5504], ["Si", 0.3332, 0.0007, 0.5506], ["Si", 0.1665, 0.1661, 0.5507], ["Si", 0.3332, 0.5, 0.5503], ["Si", 0.4993, 0.8324, 0.5508], ["Si", 0.4998, 0.3333, 0.5504], ["Si", 0.6664, 0.6663, 0.55], ["Si", 0.8334, 0.9999, 0.5513], ["Si", 0.667, 0.1669, 0.5502], ["Si", 0.8326, 0.4993, 0.5498], ["Si", 0.0001, 0.834, 0.5505], ["Si", 0.9994, 0.3326, 0.551], ["C", 0.1667, 0.5, 0.5366], ["C", 0.3333, 0.8333, 0.5366], ["C", 0.1667, 1.0, 0.5366], ["C", 0.3333, 0.3333, 0.5366], ["C", 0.5, 0.6667, 0.5366], ["C", 0.5, 0.1667, 0.5366], ["C", 0.6667, 0.5, 0.5366], ["C", 0.8333, 0.8333, 0.5366], ["C", 0.6667, 1.0, 0.5366], ["C", 0.8333, 0.3333, 0.5366], ["C", 0.0, 0.6667, 0.5366], ["C", 0.0, 0.1667, 0.5366], ["Si", 0.1667, 0.5, 0.4947], ["Si", 0.3333, 0.8333, 0.4947], ["Si", 0.1667, 1.0, 0.4947], ["Si", 0.3333, 0.3333, 0.4947], ["Si", 0.5, 0.6667, 0.4947], ["Si", 0.5, 0.1667, 0.4947], ["Si", 0.6667, 0.5, 0.4947], ["Si", 0.8333, 0.8333, 0.4947], ["Si", 0.6667, 1.0, 0.4947], ["Si", 0.8333, 0.3333, 0.4947], ["Si", 0.0, 0.6667, 0.4947], ["Si", 0.0, 0.1667, 0.4947], ["C", 0.1667, 0.6667, 0.4808], ["C", 0.3333, 0.0, 0.4808], ["C", 0.1667, 0.1667, 0.4808], ["C", 0.3333, 0.5, 0.4808], ["C", 0.5, 0.8333, 0.4808], ["C", 0.5, 0.3333, 0.4808], ["C", 0.6667, 0.6667, 0.4808], ["C", 0.8333, 0.0, 0.4808], ["C", 0.6667, 0.1667, 0.4808], ["C", 0.8333, 0.5, 0.4808], ["C", 0.0, 0.8333, 0.4808], ["C", 0.0, 0.3333, 0.4808], ["Si", 0.1667, 0.6667, 0.439], ["Si", 0.3333, 0.0, 0.439], ["Si", 0.1667, 0.1667, 0.439], ["Si", 0.3333, 0.5, 0.439], ["Si", 0.5, 0.8333, 0.439], ["Si", 0.5, 0.3333, 0.439], ["Si", 0.6667, 0.6667, 0.439], ["Si", 0.8333, 0.0, 0.439], ["Si", 0.6667, 0.1667, 0.439], ["Si", 0.8333, 0.5, 0.439], ["Si", 0.0, 0.8333, 0.439], ["Si", 0.0, 0.3333, 0.439], ["C", 1.0, 0.5, 0.4252], ["C", 0.1667, 0.8333, 0.4252], ["C", 0.0, 0.0, 0.4252], ["C", 0.1667, 0.3333, 0.4252], ["C", 0.3333, 0.6667, 0.4252], ["C", 0.3333, 0.1667, 0.4252], ["C", 0.5, 0.5, 0.4252], ["C", 0.6667, 0.8333, 0.4252], ["C", 0.5, 1.0, 0.4252], ["C", 0.6667, 0.3333, 0.4252], ["C", 0.8333, 0.6667, 0.4252], ["C", 0.8333, 0.1667, 0.4252], ["Si", 1.0, 0.5, 0.3834], ["Si", 0.1667, 0.8333, 0.3834], ["Si", 0.0, 0.0, 0.3834], ["Si", 0.1667, 0.3333, 0.3834], ["Si", 0.3333, 0.6667, 0.3834], ["Si", 0.3333, 0.1667, 0.3834], ["Si", 0.5, 0.5, 0.3834], ["Si", 0.6667, 0.8333, 0.3834], ["Si", 0.5, 1.0, 0.3834], ["Si", 0.6667, 0.3333, 0.3834], ["Si", 0.8333, 0.6667, 0.3834], ["Si", 0.8333, 0.1667, 0.3834], ["C", 0.1667, 0.6667, 0.3694], ["C", 0.3333, 0.0, 0.3694], ["C", 0.1667, 0.1667, 0.3694], ["C", 0.3333, 0.5, 0.3694], ["C", 0.5, 0.8333, 0.3694], ["C", 0.5, 0.3333, 0.3694], ["C", 0.6667, 0.6667, 0.3694], ["C", 0.8333, 0.0, 0.3694], ["C", 0.6667, 0.1667, 0.3694], ["C", 0.8333, 0.5, 0.3694], ["C", 0.0, 0.8333, 0.3694], ["C", 0.0, 0.3333, 0.3694], ["H", 0.1667, 0.6667, 0.3457], ["H", 0.3333, 0.0, 0.3457], ["H", 0.1667, 0.1667, 0.3457], ["H", 0.3333, 0.5, 0.3457], ["H", 0.5, 0.8333, 0.3457], ["H", 0.5, 0.3333, 0.3457], ["H", 0.6667, 0.6667, 0.3457], ["H", 0.8333, 0.0, 0.3457], ["H", 0.6667, 0.1667, 0.3457], ["H", 0.8333, 0.5, 0.3457], ["H", 0.0, 0.8333, 0.3457], ["H", 0.0, 0.3333, 0.3457], ["Si", 0.9962, 0.5024, 0.998], ["Si", 0.1623, 0.8399, 0.001], ["Si", 0.0, 0.0036, 0.0007], ["Si", 0.1673, 0.3385, 0.9993], ["Si", 0.329, 0.6739, 0.9961], ["Si", 0.3399, 0.1753, 0.9996], ["Si", 0.5025, 0.5054, 0.0005], ["Si", 0.6662, 0.8318, 0.0026], ["Si", 0.4995, 0.0027, 0.0003], ["Si", 0.671, 0.3421, 0.0002], ["Si", 0.8373, 0.6749, 0.002], ["Si", 0.8352, 0.1681, 0.9988], ["C", 0.1642, 0.6703, 0.0123], ["C", 0.3342, 0.0043, 0.0137], ["C", 0.1688, 0.1716, 0.0132], ["C", 0.3338, 0.5074, 0.0116], ["C", 0.4982, 0.835, 0.0136], ["C", 0.5035, 0.3398, 0.0146], ["C", 0.6669, 0.6682, 0.0155], ["C", 0.8326, 0.0016, 0.0143], ["C", 0.668, 0.1705, 0.0122], ["C", 0.8354, 0.505, 0.0145], ["C", 0.0013, 0.8408, 0.0155], ["C", 1.0, 0.3371, 0.0131], ["Si", 0.1664, 0.6668, 0.0549], ["Si", 0.3335, 0.0007, 0.0557], ["Si", 0.1671, 0.1676, 0.0554], ["Si", 0.3331, 0.5018, 0.0548], ["Si", 0.4988, 0.833, 0.0556], ["Si", 0.5007, 0.3346, 0.0559], ["Si", 0.6665, 0.6664, 0.0566], ["Si", 0.8334, 0.0005, 0.0559], ["Si", 0.6671, 0.1673, 0.0551], ["Si", 0.8339, 0.5005, 0.0559], ["Si", 0.0005, 0.8348, 0.0565], ["Si", 0.9999, 0.3342, 0.0551], ["C", 0.1667, 0.5, 0.0695], ["C", 0.3333, 0.8333, 0.0695], ["C", 0.1667, 1.0, 0.0695], ["C", 0.3333, 0.3333, 0.0695], ["C", 0.5, 0.6667, 0.0695], ["C", 0.5, 0.1667, 0.0695], ["C", 0.6667, 0.5, 0.0695], ["C", 0.8333, 0.8333, 0.0695], ["C", 0.6667, 1.0, 0.0695], ["C", 0.8333, 0.3333, 0.0695], ["C", 0.0, 0.6667, 0.0695], ["C", 0.0, 0.1667, 0.0695], ["Si", 0.1667, 0.5, 0.1114], ["Si", 0.3333, 0.8333, 0.1114], ["Si", 0.1667, 1.0, 0.1114], ["Si", 0.3333, 0.3333, 0.1114], ["Si", 0.5, 0.6667, 0.1114], ["Si", 0.5, 0.1667, 0.1114], ["Si", 0.6667, 0.5, 0.1114], ["Si", 0.8333, 0.8333, 0.1114], ["Si", 0.6667, 1.0, 0.1114], ["Si", 0.8333, 0.3333, 0.1114], ["Si", 0.0, 0.6667, 0.1114], ["Si", 0.0, 0.1667, 0.1114], ["C", 0.1667, 0.6667, 0.1253], ["C", 0.3333, 0.0, 0.1253], ["C", 0.1667, 0.1667, 0.1253], ["C", 0.3333, 0.5, 0.1253], ["C", 0.5, 0.8333, 0.1253], ["C", 0.5, 0.3333, 0.1253], ["C", 0.6667, 0.6667, 0.1253], ["C", 0.8333, 0.0, 0.1253], ["C", 0.6667, 0.1667, 0.1253], ["C", 0.8333, 0.5, 0.1253], ["C", 0.0, 0.8333, 0.1253], ["C", 0.0, 0.3333, 0.1253], ["Si", 0.1667, 0.6667, 0.1671], ["Si", 0.3333, 0.0, 0.1671], ["Si", 0.1667, 0.1667, 0.1671], ["Si", 0.3333, 0.5, 0.1671], ["Si", 0.5, 0.8333, 0.1671], ["Si", 0.5, 0.3333, 0.1671], ["Si", 0.6667, 0.6667, 0.1671], ["Si", 0.8333, 0.0, 0.1671], ["Si", 0.6667, 0.1667, 0.1671], ["Si", 0.8333, 0.5, 0.1671], ["Si", 0.0, 0.8333, 0.1671], ["Si", 0.0, 0.3333, 0.1671], ["C", 1.0, 0.5, 0.1809], ["C", 0.1667, 0.8333, 0.1809], ["C", 0.0, 0.0, 0.1809], ["C", 0.1667, 0.3333, 0.1809], ["C", 0.3333, 0.6667, 0.1809], ["C", 0.3333, 0.1667, 0.1809], ["C", 0.5, 0.5, 0.1809], ["C", 0.6667, 0.8333, 0.1809], ["C", 0.5, 1.0, 0.1809], ["C", 0.6667, 0.3333, 0.1809], ["C", 0.8333, 0.6667, 0.1809], ["C", 0.8333, 0.1667, 0.1809], ["Si", 1.0, 0.5, 0.2228], ["Si", 0.1667, 0.8333, 0.2228], ["Si", 0.0, 0.0, 0.2228], ["Si", 0.1667, 0.3333, 0.2228], ["Si", 0.3333, 0.6667, 0.2228], ["Si", 0.3333, 0.1667, 0.2228], ["Si", 0.5, 0.5, 0.2228], ["Si", 0.6667, 0.8333, 0.2228], ["Si", 0.5, 1.0, 0.2228], ["Si", 0.6667, 0.3333, 0.2228], ["Si", 0.8333, 0.6667, 0.2228], ["Si", 0.8333, 0.1667, 0.2228], ["C", 0.1667, 0.6667, 0.2367], ["C", 0.3333, 0.0, 0.2367], ["C", 0.1667, 0.1667, 0.2367], ["C", 0.3333, 0.5, 0.2367], ["C", 0.5, 0.8333, 0.2367], ["C", 0.5, 0.3333, 0.2367], ["C", 0.6667, 0.6667, 0.2367], ["C", 0.8333, 0.0, 0.2367], ["C", 0.6667, 0.1667, 0.2367], ["C", 0.8333, 0.5, 0.2367], ["C", 0.0, 0.8333, 0.2367], ["C", 0.0, 0.3333, 0.2367], ["H", 0.1667, 0.6667, 0.2604], ["H", 0.3333, 0.0, 0.2604], ["H", 0.1667, 0.1667, 0.2604], ["H", 0.3333, 0.5, 0.2604], ["H", 0.5, 0.8333, 0.2604], ["H", 0.5, 0.3333, 0.2604], ["H", 0.6667, 0.6667, 0.2604], ["H", 0.8333, 0.0, 0.2604], ["H", 0.6667, 0.1667, 0.2604], ["H", 0.8333, 0.5, 0.2604], ["H", 0.0, 0.8333, 0.2604], ["H", 0.0, 0.3333, 0.2604], ["O", 0.1708, 0.8416, 0.642], ["Y", 0.6979, 0.8259, 0.8197], ["O", 0.963, 0.0496, 0.8041], ["Al", 0.9536, 0.9955, 0.6821], ["O", 0.6738, 0.5164, 0.9234], ["N", 0.5566, 0.8589, 0.9089], ["Y", 0.3947, 0.8272, 0.6746], ["Al", 0.7005, 0.8462, 0.8907], ["O", 0.6932, 0.5329, 0.6841], ["Al", 0.8139, 0.4881, 0.6631], ["Y", 0.1023, 0.4514, 0.6742], ["N", 0.8472, 0.6932, 0.965], ["Al", 0.721, 0.1039, 0.8504], ["Al", 0.8644, 0.4597, 0.7323], ["N", 0.3304, 0.6989, 0.9568], ["O", 0.3079, 0.4006, 0.6959], ["O", 0.8282, 0.3, 0.8475], ["Al", 0.431, 0.6457, 0.8583], ["Y", 0.3472, 0.254, 0.7604], ["Al", 0.7336, 0.5745, 0.7809], ["N", 0.3464, 0.1854, 0.6468], ["O", 0.5397, 0.5043, 0.7781], ["O", 0.0258, 0.5368, 0.7553], ["Al", 0.5189, 0.3488, 0.9447], ["O", 0.4379, 0.6426, 0.8183], ["Al", 0.2067, 0.654, 0.7421], ["O", 0.81, 0.4768, 0.8011], ["N", 0.2533, 0.6321, 0.7043], ["O", 0.6604, 0.801, 0.6422], ["Y", 0.0478, 0.1047, 0.8749], ["O", 0.3253, 0.5828, 0.7563], ["Al", 0.2913, 0.0894, 0.9041], ["O", 0.0591, 0.5136, 0.8851], ["Al", 0.2151, 0.7453, 0.8345], ["O", 0.9785, 0.5012, 0.9618], ["O", 0.8256, 0.6493, 0.6406], ["O", 0.5352, 0.0261, 0.7549], ["O", 0.5105, 0.0151, 0.6408], ["O", 0.8298, 0.7536, 0.7938], ["O", 0.1069, 0.7804, 0.8575], ["O", 0.0458, 0.2376, 0.9111], ["O", 0.6295, 0.1768, 0.6918], ["O", 0.8037, 0.8229, 0.6905], ["O", 0.3511, 0.5039, 0.885], ["O", 0.9133, 0.1285, 0.6935], ["Al", 0.3671, 0.5597, 0.7176], ["Al", 0.0675, 0.2403, 0.8066], ["Al", 0.9727, 0.4701, 0.7919], ["O", 0.3489, 0.9997, 0.6834], ["Y", 0.7533, 0.103, 0.7708], ["O", 0.9976, 0.0077, 0.9638], ["Al", 0.0232, 0.4115, 0.8525], ["O", 0.8493, 0.158, 0.9632], ["Al", 0.7009, 0.6818, 0.6628], ["O", 0.3705, 0.1978, 0.9644], ["O", 0.4866, 0.9796, 0.9632], ["O", 0.6639, 0.3301, 0.6427], ["O", 0.9717, 0.4969, 0.6415], ["O", 0.5293, 0.336, 0.7279], ["O", 0.3027, 0.6439, 0.6426], ["O", 0.5006, 0.5047, 0.6428], ["Al", 0.7518, 0.4131, 0.8383], ["Al", 0.4488, 0.9068, 0.8869], ["O", 0.5506, 0.0631, 0.8653], ["O", 0.0223, 0.0015, 0.6447], ["Al", 0.1824, 0.953, 0.7284], ["O", 0.5593, 0.6408, 0.7178], ["O", 0.8133, 0.5418, 0.8661], ["O", 0.5191, 0.5113, 0.9636], ["O", 0.402, 0.1421, 0.7904], ["Al", 0.5274, 0.8414, 0.9471], ["O", 0.1058, 0.0015, 0.914], ["Al", 0.2035, 0.997, 0.6627], ["O", 0.8038, 0.008, 0.8673], ["Al", 0.3885, 0.5277, 0.7885], ["O", 0.9099, 0.4702, 0.6949], ["O", 0.3342, 0.9439, 0.9109], ["O", 0.0918, 0.5521, 0.8231], ["Y", 0.4033, 0.1047, 0.836], ["N", 0.625, 0.7038, 0.8625], ["O", 0.3588, 0.086, 0.7362], ["Al", 0.5025, 0.154, 0.6629], ["O", 0.4377, 0.2682, 0.9105], ["O", 0.0965, 0.9978, 0.7561], ["O", 0.3097, 0.879, 0.8076], ["O", 0.8044, 0.8185, 0.9183], ["O", 0.1564, 0.3305, 0.9627], ["Al", 0.9275, 0.9272, 0.7732], ["O", 0.6506, 0.8057, 0.9658], ["Al", 0.6922, 0.8406, 0.7187], ["Al", 0.3439, 0.3555, 0.6604], ["O", 0.9766, 0.6847, 0.9183], ["O", 0.7493, 0.2841, 0.7443], ["O", 0.8122, 0.1596, 0.644], ["O", 0.9549, 0.2995, 0.7908], ["Y", 0.5674, 0.4718, 0.8793], ["O", 0.6142, 0.9203, 0.6954], ["Al", 0.3658, 0.9729, 0.772], ["O", 0.6766, 0.021, 0.8158], ["O", 0.0803, 0.2871, 0.8449], ["O", 0.6799, 0.3645, 0.9636], ["O", 0.1034, 0.9801, 0.6958], ["N", 0.7703, 0.9162, 0.7541], ["Al", 0.3023, 0.8606, 0.9464], ["O", 0.183, 0.3376, 0.6424], ["O", 0.157, 0.8575, 0.9643], ["O", 0.5666, 0.3353, 0.8422], ["O", 0.3519, 0.7601, 0.861], ["O", 0.2583, 0.1178, 0.8664], ["O", 0.2239, 0.8247, 0.7477], ["Al", 0.5622, 0.1784, 0.7296], ["Al", 0.7422, 0.0981, 0.6805], ["Al", 0.0047, 0.1681, 0.9471], ["O", 0.7856, 0.5691, 0.7434], ["Al", 0.9816, 0.8497, 0.9367], ["O", 0.2443, 0.3431, 0.7916], ["Al", 0.6322, 0.5185, 0.7201], ["Al", 0.6887, 0.6728, 0.9451], ["Y", 0.1951, 0.4786, 0.9192], ["Al", 0.99, 0.6444, 0.8811], ["Al", 0.8493, 0.5426, 0.9442]]}, "structure_after_r2scan": {"lattice_angstrom": [[9.228, 5.328, 0.0], [-9.228, 5.328, 0.0], [0.0, 0.0, 45.214]], "sites_fractional": [["Si", 0.9956, 0.4984, 0.6052], ["Si", 0.1628, 0.831, 0.6045], ["Si", 0.9985, 0.9976, 0.6075], ["Si", 0.1676, 0.3297, 0.6063], ["Si", 0.3243, 0.6588, 0.6067], ["Si", 0.336, 0.165, 0.6073], ["Si", 0.4986, 0.498, 0.6062], ["Si", 0.6622, 0.8235, 0.6077], ["Si", 0.4978, 0.9981, 0.6053], ["Si", 0.6677, 0.3336, 0.6045], ["Si", 0.8333, 0.6643, 0.604], ["Si", 0.8249, 0.1604, 0.6089], ["C", 0.1626, 0.6636, 0.5916], ["C", 0.3325, 0.9989, 0.5918], ["C", 0.1671, 0.1633, 0.5932], ["C", 0.3318, 0.4972, 0.5921], ["C", 0.4966, 0.8286, 0.5939], ["C", 0.4993, 0.3316, 0.5924], ["C", 0.6648, 0.6624, 0.5918], ["C", 0.8294, 0.996, 0.5944], ["C", 0.6648, 0.1651, 0.592], ["C", 0.8316, 0.4979, 0.5908], ["C", 0.9968, 0.8325, 0.5915], ["C", 0.9973, 0.3286, 0.5943], ["Si", 0.166, 0.666, 0.5503], ["Si", 0.3333, 0.0005, 0.5503], ["Si", 0.167, 0.1658, 0.5509], ["Si", 0.3331, 0.4996, 0.5505], ["Si", 0.4994, 0.8323, 0.5511], ["Si", 0.4994, 0.3328, 0.5505], ["Si", 0.6661, 0.666, 0.5503], ["Si", 0.8325, 0.9992, 0.5515], ["Si", 0.6666, 0.1663, 0.5504], ["Si", 0.8329, 0.4996, 0.5496], ["Si", 0.9991, 0.8335, 0.5502], ["Si", 0.9994, 0.3319, 0.5512], ["C", 0.1667, 0.5, 0.5366], ["C", 0.3333, 0.8333, 0.5366], ["C", 0.1667, 1.0, 0.5366], ["C", 0.3333, 0.3333, 0.5366], ["C", 0.5, 0.6667, 0.5366], ["C", 0.5, 0.1667, 0.5366], ["C", 0.6667, 0.5, 0.5366], ["C", 0.8333, 0.8333, 0.5366], ["C", 0.6667, 1.0, 0.5366], ["C", 0.8333, 0.3333, 0.5366], ["C", 0.0, 0.6667, 0.5366], ["C", 0.0, 0.1667, 0.5366], ["Si", 0.1667, 0.5, 0.4947], ["Si", 0.3333, 0.8333, 0.4947], ["Si", 0.1667, 1.0, 0.4947], ["Si", 0.3333, 0.3333, 0.4947], ["Si", 0.5, 0.6667, 0.4947], ["Si", 0.5, 0.1667, 0.4947], ["Si", 0.6667, 0.5, 0.4947], ["Si", 0.8333, 0.8333, 0.4947], ["Si", 0.6667, 1.0, 0.4947], ["Si", 0.8333, 0.3333, 0.4947], ["Si", 0.0, 0.6667, 0.4947], ["Si", 0.0, 0.1667, 0.4947], ["C", 0.1667, 0.6667, 0.4808], ["C", 0.3333, 0.0, 0.4808], ["C", 0.1667, 0.1667, 0.4808], ["C", 0.3333, 0.5, 0.4808], ["C", 0.5, 0.8333, 0.4808], ["C", 0.5, 0.3333, 0.4808], ["C", 0.6667, 0.6667, 0.4808], ["C", 0.8333, 0.0, 0.4808], ["C", 0.6667, 0.1667, 0.4808], ["C", 0.8333, 0.5, 0.4808], ["C", 0.0, 0.8333, 0.4808], ["C", 0.0, 0.3333, 0.4808], ["Si", 0.1667, 0.6667, 0.439], ["Si", 0.3333, 0.0, 0.439], ["Si", 0.1667, 0.1667, 0.439], ["Si", 0.3333, 0.5, 0.439], ["Si", 0.5, 0.8333, 0.439], ["Si", 0.5, 0.3333, 0.439], ["Si", 0.6667, 0.6667, 0.439], ["Si", 0.8333, 0.0, 0.439], ["Si", 0.6667, 0.1667, 0.439], ["Si", 0.8333, 0.5, 0.439], ["Si", 0.0, 0.8333, 0.439], ["Si", 0.0, 0.3333, 0.439], ["C", 1.0, 0.5, 0.4252], ["C", 0.1667, 0.8333, 0.4252], ["C", 0.0, 0.0, 0.4252], ["C", 0.1667, 0.3333, 0.4252], ["C", 0.3333, 0.6667, 0.4252], ["C", 0.3333, 0.1667, 0.4252], ["C", 0.5, 0.5, 0.4252], ["C", 0.6667, 0.8333, 0.4252], ["C", 0.5, 1.0, 0.4252], ["C", 0.6667, 0.3333, 0.4252], ["C", 0.8333, 0.6667, 0.4252], ["C", 0.8333, 0.1667, 0.4252], ["Si", 1.0, 0.5, 0.3834], ["Si", 0.1667, 0.8333, 0.3834], ["Si", 0.0, 0.0, 0.3834], ["Si", 0.1667, 0.3333, 0.3834], ["Si", 0.3333, 0.6667, 0.3834], ["Si", 0.3333, 0.1667, 0.3834], ["Si", 0.5, 0.5, 0.3834], ["Si", 0.6667, 0.8333, 0.3834], ["Si", 0.5, 1.0, 0.3834], ["Si", 0.6667, 0.3333, 0.3834], ["Si", 0.8333, 0.6667, 0.3834], ["Si", 0.8333, 0.1667, 0.3834], ["C", 0.1667, 0.6667, 0.3694], ["C", 0.3333, 0.0, 0.3694], ["C", 0.1667, 0.1667, 0.3694], ["C", 0.3333, 0.5, 0.3694], ["C", 0.5, 0.8333, 0.3694], ["C", 0.5, 0.3333, 0.3694], ["C", 0.6667, 0.6667, 0.3694], ["C", 0.8333, 0.0, 0.3694], ["C", 0.6667, 0.1667, 0.3694], ["C", 0.8333, 0.5, 0.3694], ["C", 0.0, 0.8333, 0.3694], ["C", 0.0, 0.3333, 0.3694], ["H", 0.1667, 0.6667, 0.3457], ["H", 0.3333, 0.0, 0.3457], ["H", 0.1667, 0.1667, 0.3457], ["H", 0.3333, 0.5, 0.3457], ["H", 0.5, 0.8333, 0.3457], ["H", 0.5, 0.3333, 0.3457], ["H", 0.6667, 0.6667, 0.3457], ["H", 0.8333, 0.0, 0.3457], ["H", 0.6667, 0.1667, 0.3457], ["H", 0.8333, 0.5, 0.3457], ["H", 0.0, 0.8333, 0.3457], ["H", 0.0, 0.3333, 0.3457], ["Si", 0.9969, 0.4999, 0.9984], ["Si", 0.1639, 0.8382, 0.0008], ["Si", 0.0015, 0.002, 0.0005], ["Si", 0.1683, 0.3366, 0.9996], ["Si", 0.3305, 0.6714, 0.9961], ["Si", 0.3408, 0.1738, 0.9993], ["Si", 0.5036, 0.5033, 0.0003], ["Si", 0.6681, 0.8303, 0.0025], ["Si", 0.5011, 0.0006, 1.0], ["Si", 0.6717, 0.3397, 0.0003], ["Si", 0.8387, 0.6727, 0.0018], ["Si", 0.8368, 0.1669, 0.9988], ["C", 0.1654, 0.6688, 0.0122], ["C", 0.3355, 0.0029, 0.0134], ["C", 0.17, 0.1699, 0.0132], ["C", 0.3352, 0.5054, 0.0117], ["C", 0.5001, 0.8335, 0.0134], ["C", 0.5042, 0.3381, 0.0145], ["C", 0.6682, 0.6664, 0.0154], ["C", 0.8337, 0.0, 0.0142], ["C", 0.6689, 0.1687, 0.0121], ["C", 0.8359, 0.503, 0.0146], ["C", 0.0026, 0.8391, 0.0153], ["C", 0.0012, 0.3357, 0.0134], ["Si", 0.1665, 0.6665, 0.0548], ["Si", 0.3337, 0.0006, 0.0554], ["Si", 0.1673, 0.1671, 0.0553], ["Si", 0.3335, 0.5015, 0.0548], ["Si", 0.4992, 0.8327, 0.0554], ["Si", 0.5009, 0.3344, 0.0558], ["Si", 0.6667, 0.6659, 0.0564], ["Si", 0.8335, 0.0001, 0.0558], ["Si", 0.6672, 0.1669, 0.0551], ["Si", 0.8338, 0.5003, 0.0558], ["Si", 0.0006, 0.8345, 0.0563], ["Si", 0.9999, 0.3338, 0.0552], ["C", 0.1667, 0.5, 0.0695], ["C", 0.3333, 0.8333, 0.0695], ["C", 0.1667, 1.0, 0.0695], ["C", 0.3333, 0.3333, 0.0695], ["C", 0.5, 0.6667, 0.0695], ["C", 0.5, 0.1667, 0.0695], ["C", 0.6667, 0.5, 0.0695], ["C", 0.8333, 0.8333, 0.0695], ["C", 0.6667, 1.0, 0.0695], ["C", 0.8333, 0.3333, 0.0695], ["C", 0.0, 0.6667, 0.0695], ["C", 0.0, 0.1667, 0.0695], ["Si", 0.1667, 0.5, 0.1114], ["Si", 0.3333, 0.8333, 0.1114], ["Si", 0.1667, 1.0, 0.1114], ["Si", 0.3333, 0.3333, 0.1114], ["Si", 0.5, 0.6667, 0.1114], ["Si", 0.5, 0.1667, 0.1114], ["Si", 0.6667, 0.5, 0.1114], ["Si", 0.8333, 0.8333, 0.1114], ["Si", 0.6667, 1.0, 0.1114], ["Si", 0.8333, 0.3333, 0.1114], ["Si", 0.0, 0.6667, 0.1114], ["Si", 0.0, 0.1667, 0.1114], ["C", 0.1667, 0.6667, 0.1253], ["C", 0.3333, 0.0, 0.1253], ["C", 0.1667, 0.1667, 0.1253], ["C", 0.3333, 0.5, 0.1253], ["C", 0.5, 0.8333, 0.1253], ["C", 0.5, 0.3333, 0.1253], ["C", 0.6667, 0.6667, 0.1253], ["C", 0.8333, 0.0, 0.1253], ["C", 0.6667, 0.1667, 0.1253], ["C", 0.8333, 0.5, 0.1253], ["C", 0.0, 0.8333, 0.1253], ["C", 0.0, 0.3333, 0.1253], ["Si", 0.1667, 0.6667, 0.1671], ["Si", 0.3333, 0.0, 0.1671], ["Si", 0.1667, 0.1667, 0.1671], ["Si", 0.3333, 0.5, 0.1671], ["Si", 0.5, 0.8333, 0.1671], ["Si", 0.5, 0.3333, 0.1671], ["Si", 0.6667, 0.6667, 0.1671], ["Si", 0.8333, 0.0, 0.1671], ["Si", 0.6667, 0.1667, 0.1671], ["Si", 0.8333, 0.5, 0.1671], ["Si", 0.0, 0.8333, 0.1671], ["Si", 0.0, 0.3333, 0.1671], ["C", 1.0, 0.5, 0.1809], ["C", 0.1667, 0.8333, 0.1809], ["C", 0.0, 0.0, 0.1809], ["C", 0.1667, 0.3333, 0.1809], ["C", 0.3333, 0.6667, 0.1809], ["C", 0.3333, 0.1667, 0.1809], ["C", 0.5, 0.5, 0.1809], ["C", 0.6667, 0.8333, 0.1809], ["C", 0.5, 1.0, 0.1809], ["C", 0.6667, 0.3333, 0.1809], ["C", 0.8333, 0.6667, 0.1809], ["C", 0.8333, 0.1667, 0.1809], ["Si", 1.0, 0.5, 0.2228], ["Si", 0.1667, 0.8333, 0.2228], ["Si", 0.0, 0.0, 0.2228], ["Si", 0.1667, 0.3333, 0.2228], ["Si", 0.3333, 0.6667, 0.2228], ["Si", 0.3333, 0.1667, 0.2228], ["Si", 0.5, 0.5, 0.2228], ["Si", 0.6667, 0.8333, 0.2228], ["Si", 0.5, 1.0, 0.2228], ["Si", 0.6667, 0.3333, 0.2228], ["Si", 0.8333, 0.6667, 0.2228], ["Si", 0.8333, 0.1667, 0.2228], ["C", 0.1667, 0.6667, 0.2367], ["C", 0.3333, 0.0, 0.2367], ["C", 0.1667, 0.1667, 0.2367], ["C", 0.3333, 0.5, 0.2367], ["C", 0.5, 0.8333, 0.2367], ["C", 0.5, 0.3333, 0.2367], ["C", 0.6667, 0.6667, 0.2367], ["C", 0.8333, 0.0, 0.2367], ["C", 0.6667, 0.1667, 0.2367], ["C", 0.8333, 0.5, 0.2367], ["C", 0.0, 0.8333, 0.2367], ["C", 0.0, 0.3333, 0.2367], ["H", 0.1667, 0.6667, 0.2604], ["H", 0.3333, 0.0, 0.2604], ["H", 0.1667, 0.1667, 0.2604], ["H", 0.3333, 0.5, 0.2604], ["H", 0.5, 0.8333, 0.2604], ["H", 0.5, 0.3333, 0.2604], ["H", 0.6667, 0.6667, 0.2604], ["H", 0.8333, 0.0, 0.2604], ["H", 0.6667, 0.1667, 0.2604], ["H", 0.8333, 0.5, 0.2604], ["H", 0.0, 0.8333, 0.2604], ["H", 0.0, 0.3333, 0.2604], ["O", 0.1598, 0.8394, 0.6397], ["Y", 0.6816, 0.7841, 0.8142], ["O", 0.0446, 0.0836, 0.7899], ["Al", 0.9669, 0.0094, 0.6816], ["O", 0.6764, 0.512, 0.923], ["N", 0.5656, 0.8483, 0.9088], ["Y", 0.4104, 0.8153, 0.6756], ["Al", 0.7109, 0.8388, 0.8897], ["O", 0.7025, 0.5328, 0.6852], ["Al", 0.8261, 0.4957, 0.6632], ["Y", 0.1107, 0.4531, 0.6737], ["N", 0.8509, 0.6892, 0.9647], ["Al", 0.7339, 0.0871, 0.849], ["Al", 0.8841, 0.4652, 0.7323], ["N", 0.3335, 0.6953, 0.9568], ["O", 0.3191, 0.3839, 0.6972], ["O", 0.836, 0.2853, 0.8459], ["Al", 0.4372, 0.6345, 0.8591], ["Y", 0.2712, 0.1827, 0.7585], ["Al", 0.7702, 0.5891, 0.7819], ["N", 0.3531, 0.1721, 0.6479], ["O", 0.5949, 0.567, 0.7857], ["O", 0.045, 0.5381, 0.7554], ["Al", 0.5221, 0.3455, 0.9445], ["O", 0.4272, 0.6293, 0.8194], ["Al", 0.2291, 0.6465, 0.7424], ["O", 0.8286, 0.4753, 0.8011], ["N", 0.2688, 0.6181, 0.7045], ["O", 0.6509, 0.7898, 0.6434], ["Y", 0.0584, 0.099, 0.8767], ["O", 0.3446, 0.574, 0.7563], ["Al", 0.3017, 0.0812, 0.9041], ["O", 0.0633, 0.4979, 0.8849], ["Al", 0.2258, 0.7314, 0.8359], ["O", 0.978, 0.4954, 0.9623], ["O", 0.8278, 0.6495, 0.6407], ["O", 0.5526, 0.0515, 0.761], ["O", 0.4985, 0.0118, 0.6419], ["O", 0.8712, 0.7671, 0.7952], ["O", 0.1124, 0.7654, 0.8575], ["O", 0.0563, 0.2338, 0.9117], ["O", 0.6201, 0.1734, 0.6923], ["O", 0.819, 0.8319, 0.6902], ["O", 0.3605, 0.4911, 0.8855], ["O", 0.9247, 0.143, 0.6934], ["Al", 0.3795, 0.5437, 0.7179], ["Al", 0.0982, 0.2511, 0.8049], ["Al", 0.9903, 0.468, 0.7917], ["O", 0.2859, 0.9106, 0.6884], ["Y", 0.7742, 0.1032, 0.7696], ["O", 0.0005, 0.0055, 0.9636], ["Al", 0.0301, 0.3966, 0.8523], ["O", 0.8521, 0.1568, 0.9633], ["Al", 0.7127, 0.6868, 0.6644], ["O", 0.3722, 0.1969, 0.9642], ["O", 0.4887, 0.9747, 0.963], ["O", 0.6737, 0.3373, 0.6419], ["O", 0.9747, 0.4967, 0.6412], ["O", 0.5366, 0.3484, 0.7368], ["O", 0.3003, 0.6409, 0.6425], ["O", 0.4949, 0.4905, 0.6429], ["Al", 0.7612, 0.4005, 0.8377], ["Al", 0.4591, 0.8977, 0.8866], ["O", 0.5587, 0.0431, 0.862], ["O", 0.0118, 0.9998, 0.6436], ["Al", 0.2134, 0.9348, 0.7221], ["O", 0.5734, 0.6405, 0.7173], ["O", 0.8198, 0.5253, 0.8663], ["O", 0.5216, 0.5081, 0.9632], ["O", 0.3571, 0.1038, 0.79], ["Al", 0.5306, 0.8361, 0.9468], ["O", 0.1164, 0.9927, 0.9142], ["Al", 0.2064, 0.9833, 0.6635], ["O", 0.8201, 0.0072, 0.8697], ["Al", 0.4114, 0.5253, 0.7887], ["O", 0.9225, 0.4762, 0.6945], ["O", 0.3449, 0.9369, 0.9105], ["O", 0.1031, 0.5408, 0.8237], ["Y", 0.4069, 0.096, 0.835], ["N", 0.6327, 0.6955, 0.8614], ["O", 0.3726, 0.0913, 0.7316], ["Al", 0.5297, 0.1756, 0.6598], ["O", 0.4489, 0.2598, 0.9102], ["O", 0.0976, 0.9439, 0.7491], ["O", 0.3293, 0.8649, 0.8099], ["O", 0.8132, 0.8126, 0.9179], ["O", 0.1581, 0.3286, 0.9632], ["Al", 0.9489, 0.9181, 0.77], ["O", 0.6544, 0.8029, 0.9657], ["Al", 0.7056, 0.8393, 0.7192], ["Al", 0.3436, 0.3413, 0.6611], ["O", 0.9813, 0.6746, 0.9181], ["O", 0.7674, 0.2873, 0.7424], ["O", 0.8005, 0.1523, 0.6446], ["O", 0.9757, 0.2992, 0.7896], ["Y", 0.5767, 0.462, 0.8784], ["O", 0.6292, 0.928, 0.6982], ["Al", 0.373, 0.9565, 0.7748], ["O", 0.7148, 0.0077, 0.8143], ["O", 0.0894, 0.2737, 0.8438], ["O", 0.6811, 0.3609, 0.9636], ["O", 0.1244, 0.0136, 0.6944], ["N", 0.7852, 0.9102, 0.7544], ["Al", 0.3049, 0.854, 0.9462], ["O", 0.1863, 0.3313, 0.643], ["O", 0.1601, 0.8537, 0.9639], ["O", 0.5758, 0.3232, 0.8406], ["O", 0.353, 0.7424, 0.8638], ["O", 0.2676, 0.1085, 0.8666], ["O", 0.2638, 0.8219, 0.748], ["Al", 0.5689, 0.1928, 0.7336], ["Al", 0.7485, 0.105, 0.6826], ["Al", 0.0072, 0.1662, 0.9476], ["O", 0.8064, 0.5749, 0.7437], ["Al", 0.9882, 0.8428, 0.9368], ["O", 0.2771, 0.3455, 0.7915], ["Al", 0.6445, 0.5172, 0.7221], ["Al", 0.6935, 0.6706, 0.9445], ["Y", 0.2056, 0.4746, 0.9193], ["Al", 0.9964, 0.6304, 0.8813], ["Al", 0.8517, 0.5372, 0.9444]]}, "definitions": "The barrier for holes is the channel's valence edge less the insulator's, and that for electrons is the insulator's conduction edge less the channel's. By our own rule, the glass's valence edge passes over one filled level for every 20 anions, which in oxides usually puts it 0.2 to 0.7 eV under the highest, and with nitrogen can put it further. Its conduction edge passes over up to as many empty levels that are spread over fewer than ten atoms.", "run_times": ["r²SCAN and HSE06 on the channel's crystal (8 atoms): 8 s on 16 vCPUs (Intel Xeon).", "melt, quench and vibrations of the glass with PET-MAD, 6 runs (119 atoms): 2,649 to 3,465 s each on 4 vCPUs (AMD EPYC).", "r²SCAN relaxation of the glass in the DFT code, 6 runs (119 atoms): 105 to 296 s each on 16 vCPUs (AMD EPYC, Intel Xeon).", "levels of the glass in the DFT code, once with HSE06 and twice with dielectric-dependent PBE0, 6 runs (119 atoms): 175 to 276 s each on 16 vCPUs (AMD EPYC, Intel Xeon).", "melt and quench of the insulator on the channel with PET-MAD, 10 runs (289 atoms): 666 to 1,833 s each on 16 vCPUs (AMD EPYC, Intel Xeon).", "r²SCAN relaxation of the stack in the DFT code, 10 runs (385 atoms): 175 to 347 s each on 16 vCPUs (Intel Xeon)."]}